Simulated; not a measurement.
{"formula": "Y2CrCoSi2C", "space_group": "Cm", "property": "electric field gradients and quadrupole couplings", "method": {"name": "r²SCAN", "program": "dft", "known_error": "In our tests on 74 crystals, none a known magnet or with a U, 83 quadrupole couplings lay typically 10% from the measured ones, but small ones can be far off, and in four salts with nearly degenerate d orbitals Fe's Mössbauer splittings were mostly 1.6 to 3 times too large."}, "notes": ["The gradients are for atoms at rest. Vzz is the tensor's principal value of largest size. A coupling is the size of eQVzz/h, for the isotope's tabulated quadrupole moment Q (Stone, IAEA, INDC(NDS)-0833, 2021). A site's number counts its element's sites in the structure's order.", "The gradients are those of the magnetic state, whose order, uneven filling of the orbitals or slight distortion can give a site a gradient or an asymmetry that the structure's symmetry forbids. Where it makes a site's atoms differ, the largest is given. An NQR line leaves out the hyperfine field of that order, which would split it.", "The remaining notes are on the crystal's structure and ground state.", "r²SCAN puts the magnetic metals Cr, Fe and Co too low in energy beside many of their compounds, so one that has been made can seem unstable, most of all where that element is among its competing phases.", "r²SCAN can give a metal moments that are too large, or that the real one lacks, and can choose the wrong order."], "values": {"sites": {"Y1": {"Vzz_1e21_V_per_m2": 2.62, "asymmetry": 0.78}, "Y2": {"Vzz_1e21_V_per_m2": 2.4, "asymmetry": 0.3}, "Cr": {"Vzz_1e21_V_per_m2": -4.34, "asymmetry": 0.18, "isotope": "53Cr", "quadrupole_coupling_size_MHz": 15.7, "highest_NQR_line_MHz": 7.92}, "Co": {"Vzz_1e21_V_per_m2": 2.05, "asymmetry": 0.45, "Vzz_axis": "at 78° to its shortest bond (to C)", "isotope": "59Co", "quadrupole_coupling_size_MHz": 20.8, "highest_NQR_line_MHz": 4.37}, "Si1": {"Vzz_1e21_V_per_m2": 4.14, "asymmetry": 0.02}, "Si2": {"Vzz_1e21_V_per_m2": -3.61, "asymmetry": 0.79}, "C": {"Vzz_1e21_V_per_m2": -2.89, "asymmetry": 0.41}}}, "structure": {"cell": {"a": 10.698, "b": 3.916, "c": 6.84, "beta": 129.31}, "sites": [["Y", "2a", 0, 0, 0], ["Y", "2a", 0.1237, 0, 0.5843], ["Cr", "2a", 0.3619, 0, 0.1993], ["Co", "2a", 0.7651, 0, 0.3838], ["Si", "2a", 0.4011, 0, 0.5829], ["Si", "2a", 0.7073, 0, 0.9909], ["C", "2a", 0.5626, 0, 0.2924]], "relaxed_in": "r²SCAN", "starting_structure": "a calculated one from the Open Quantum Materials Database"}, "ground_state": {"method": "r²SCAN", "program": "dft", "energy_above_hull_meV_per_atom": 11, "magnetic_order": "ferrimagnetic"}, "notes_on_the_results": {"notes": ["By Löwdin's projections, Co's d orbitals hold 7.88 electrons, and dxy + dx²−y² − (dxz + dyz)/2 − dz² is −0.06, with z along the axis of Vzz. These counts move charge from anions to cations, so they compare only between sites with like neighbours, and to about 0.03 electron. A positive imbalance makes Vzz more positive, but uneven p orbitals, which aren't counted, often outweigh it.", "At Y1, Y2, Cr, Si1, Si2 and C, a coarser mesh of k-points may change the gradient by up to a quarter, or by 0.04 × 10²¹ V/m² where it is small."]}, "run_times": {"this_property": ["r²SCAN single point with electric field gradients, 2 runs (7 atoms, spin-polarised): 2.4 min (1,792 k-points) and 4.0 min (3,600 k-points) on 16 vCPUs (AMD EPYC).", "r²SCAN single point (7 atoms, 1,152 k-points, spin-polarised): 1.9 min on 16 vCPUs (AMD EPYC).", "Together these used 2.2 vCPU-hours."]}}